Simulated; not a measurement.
{"formula": "RbAm(NH2)3", "space_group": "C2/c", "property": "electric field gradients and quadrupole couplings", "method": {"name": "r²SCAN", "program": "dft", "known_error": "In our tests on 74 crystals, none a known magnet or with a U, 83 quadrupole couplings lay typically 10% from the measured ones, but small ones can be far off, and in four salts with nearly degenerate d orbitals Fe's Mössbauer splittings were mostly 1.6 to 3 times too large."}, "notes": ["The gradients are for atoms at rest. Vzz is the tensor's principal value of largest size. A coupling is the size of eQVzz/h, for the isotope's tabulated quadrupole moment Q (Stone, IAEA, INDC(NDS)-0833, 2021). A site's number counts its element's sites in the structure's order.", "Spin–orbit coupling is left out, which can move the gradients at and beside Am. In our tests it moved some heavy elements' by next to nothing, and Bi's in Bi₂Se₃ by over half.", "The gradients are those of the magnetic state, whose order, uneven filling of the orbitals or slight distortion can give a site a gradient or an asymmetry that the structure's symmetry forbids. Where it makes a site's atoms differ, the largest is given. An NQR line leaves out the hyperfine field of that order, which would split it.", "Our tests had no ²H, and no ¹⁴N in a molecule. Where water or a CH₃, NH₃ or NH₄ group turns, a measured coupling is an average, and can be far smaller.", "The remaining notes are on the crystal's structure and ground state.", "Nearly all the compounds of Am from which the hull is built are copies of like elements' compounds, so a missing competing phase is likelier than usual.", "A partly filled 5f shell has several states in r²SCAN, and a calculation can end in one that is up to 0.1 eV per atom above the lowest, with another gap and another ranking of the magnetic orders. In our tests, r²SCAN's volumes for metals with moments on americium ran from 4 to 15% too large. In our tests against measurement, r²SCAN bound trivalent americium too weakly, by about 0.8 eV for each Am atom, and tetravalent by 0.4. So it can make americium divalent where it really isn't.", "The ground state's moments on americium are the spins alone, without the orbital moments that spin–orbit coupling brings. In trivalent americium, the usual kind, the orbital moment cancels the spin, so americium may really have no moment.", "DFT can miss strong correlation in the 5f bands of americium, so the real states at the Fermi level may be quite different.", "Without a U, r²SCAN can turn an insulating salt or complex with moments into a metal.", "r²SCAN can give a metal moments that are too large, or that the real one lacks, and can choose the wrong order."], "caution": "Some of these results are doubtful; see the notes after them.", "values": {"sites": {"Rb": {"Vzz_1e21_V_per_m2": 5.23, "asymmetry": 0.4, "isotope": "87Rb", "quadrupole_coupling_size_MHz": 16.9, "highest_NQR_line_MHz": 8.66}, "Am": {"Vzz_1e21_V_per_m2": null}, "N1": {"Vzz_1e21_V_per_m2": -6.86, "asymmetry": 0.93, "Vzz_axis": "at 90° to the line to its nearest atom, an H", "isotope": "14N", "quadrupole_coupling_size_MHz": 3.39, "highest_NQR_line_MHz": 3.33}, "N2": {"Vzz_1e21_V_per_m2": -6.91, "asymmetry": 0.86, "Vzz_axis": "at 89° to the line to its nearest atom, an H", "isotope": "14N", "quadrupole_coupling_size_MHz": 3.41, "highest_NQR_line_MHz": 3.29}, "H1": {"Vzz_1e21_V_per_m2": 3.76, "asymmetry": 0.11, "isotope": "2H", "quadrupole_coupling_size_MHz": 0.26, "highest_NQR_line_MHz": 0.202}, "H2": {"Vzz_1e21_V_per_m2": 3.73, "asymmetry": 0.12, "isotope": "2H", "quadrupole_coupling_size_MHz": 0.258, "highest_NQR_line_MHz": 0.201}, "H3": {"Vzz_1e21_V_per_m2": 3.72, "asymmetry": 0.12, "isotope": "2H", "quadrupole_coupling_size_MHz": 0.257, "highest_NQR_line_MHz": 0.2}}}, "structure": {"cell": {"a": 7.171, "b": 12.107, "c": 7.038, "beta": 110.93}, "sites": [["Rb", "4e", 0, 0.292, 0.25], ["Am", "4a", 0, 0, 0], ["N", "4e", 0, 0.8398, 0.25], ["N", "8f", 0.2536, 0.0792, 0.3495], ["H", "8f", 0.1099, 0.2133, 0.8336], ["H", "8f", 0.1439, 0.4836, 0.6088], ["H", "8f", 0.1647, 0.3593, 0.683]], "relaxed_in": "r²SCAN", "starting_structure": "a guess, made by putting other elements into another crystal's structure, with its cell estimated from like compounds, by learned potentials and a fit to DFT's volumes"}, "ground_state": {"method": "r²SCAN", "program": "dft", "energy_above_hull_meV_per_atom": 40, "magnetic_order": "antiferromagnetic", "kind_of_order_is_decided_in_this_method": false}, "notes_on_the_results": {"notes": ["In 10²¹ V/m², Vzz comes out as −29.8 (asymmetry 0.83) at Am. That isn't given as a value, since the f shell may be partly filled, and this calculation can't be relied on for which of its orbitals are filled.", "By Löwdin's projections, N1's p orbital along the axis of Vzz holds 1.72 electrons, and the two across it 1.34 each on average; N2's p orbital along the axis of Vzz holds 1.73 electrons, and the two across it 1.35 each on average. These counts move charge from anions to cations, so they compare only between sites with like neighbours, and to about 0.03 electron. In our tests such counts followed large changes of a gradient, but not always those of about 10%.", "At Rb, H1, H2 and H3, a coarser mesh of k-points may change the gradient by up to a quarter, or by 0.04 × 10²¹ V/m² where it is small.", "Where the asymmetry is near 1, Vzz's sign and axis say little.", "The remaining notes are on the crystal's structure and ground state.", "The magnetic order is undecided, since the lowest states are too close to rank with confidence.", "Spin–orbit coupling takes the ground state's density of states at the Fermi level from 0.09 to 0.23 per eV per atom."]}, "run_times": {"this_property": ["r²SCAN single point with electric field gradients, 2 runs (44 atoms, spin-polarised): 2.9 min (108 k-points) and 3.9 min (210 k-points) on 16 vCPUs (Intel Xeon).", "r²SCAN single point (44 atoms, 144 k-points, spin-polarised): 87 s on 16 vCPUs (AMD EPYC).", "Together these used 2.2 vCPU-hours."]}}